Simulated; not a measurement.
{"formula": "ZrSnS3", "space_group": "Pnma", "property": "the optical frequencies, with the atoms that move in each", "method": {"name": "lattice dynamics at Γ, starting from the crystal as relaxed in r²SCAN+D4", "program": "our DFT code", "run_in": "r²SCAN+D4", "as_run": ["Our DFT code calculated the vibrations at Γ from displacements in r²SCAN+D4, for the relaxed crystal."], "in_general": "The harmonic frequencies at the zone centre of the primitive cell are calculated in the ground state's own method and magnetic order, for a metal or an insulator. They leave out the longitudinal shift, anharmonicity and the rest of the zone, so they can't show that a crystal is stable. Against 15 or more crystals' measurements, r²SCAN's and HSE06's highest frequency was typically 2 or 3% off, more if soft. Our DFT code gives the force constants, or VASP the forces on displaced atoms, from which our own scripts take them. The scripts impose the crystal's symmetry and the acoustic sum rule, and find the modes."}, "notes": ["Our DFT code calculated the vibrations at Γ from displacements in r²SCAN+D4, for the relaxed crystal."], "values": {"lowest_optical_vibration_at_Γ_in_cm⁻¹": 32, "highest_vibration_at_Γ_without_the_longitudinal_shift_in_cm⁻¹": 336}, "structure": {"cell": {"a": 9.36, "b": 3.733, "c": 13.905}, "sites": [["Zr", "4c", 0.161, 0.25, 0.0485], ["Sn", "4c", 0.0478, 0.25, 0.6707], ["S", "4c", 0.0115, 0.25, 0.8928], ["S", "4c", 0.172, 0.25, 0.4936], ["S", "4c", 0.2706, 0.25, 0.2159]], "relaxed_in": "r²SCAN+D4", "starting_structure": "a measured one from the Crystallography Open Database"}, "notes_on_the_results": {"notes": ["Optical vibrations at Γ in cm⁻¹, each with the element that has the largest share of its kinetic energy: 32 (41% Sn), 34 (41% Sn), 36 (88% Sn), 41 (86% Sn), 48 (80% Sn), 51 (74% Sn), 54 (76% Sn), 54 (48% Sn), 65 (56% Sn), 66 (64% Zr), 71 (46% Sn), 71 (57% Zr), 72 (47% Sn), 76 (52% Zr), 83 (78% Zr), 83 (79% Zr), 85 (76% Sn), 119 (43% Sn), 120 (47% Sn), 159 (46% Zr), 161 (56% Zr), 170 (71% S), 170 (68% S), 190 (87% S), 192 (89% S), 193 (86% S), 196 (83% S), 205 (85% S), 214 (87% S), 225 (90% S), 225 (90% S), 226 (89% S), 228 (89% S), 240 (99% S), 240 (75% S), 240 (99% S), 246 (73% S), 249 (99% S), 249 (99% S), 257 (90% S), 259 (83% S), 264 (80% S), 265 (84% S), 267 (98% S), 282 (98% S), 288 (80% S), 289 (75% S), 295 (75% S), 303 (84% S), 306 (59% S), 309 (76% S), 314 (91% S), 324 (97% S), 325 (94% S), 328 (92% S), 335 (67% S), 336 (75% S). In a polar crystal these are the transverse frequencies.", "Each element's frequency in cm⁻¹, if one of its atoms moved in every primitive cell, all in step, with the other atoms held, as a root mean square over sites and directions: Zr 169, Sn 108 and S 243. That leaves out the forces between an atom and its own copies, the nearest 3.7 Å away, so an atom that moved alone could be far faster. The root mean square of all the frequencies at Γ, with the three acoustic ones as zero, is 208 cm⁻¹."]}, "run_times": {"this_calculation": ["Our DFT code, r²SCAN+D4 finite-difference Γ-point phonons with their ground state, 2 runs (20 atoms): 3.3 min (60 k-points) and 8.4 min (198 k-points) on 16 vCPUs."]}}